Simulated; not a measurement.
{"title": "HF breaking the Si–N back bond of (*N)₂SiF₂, with NH₃ as the proton's relay, on β-Si₃N₄(0001) with 6.0 OH and 6.0 NH per nm² (after 1 HF)", "sort": "cleavage of a back bond", "process": "chemical etching, by neutral molecules or atoms in a vacuum, with no ions, light or solvent", "equation": "(*N)₂SiF₂ + HF(g) + NH₃(g) → (*N)SiF₃ + *NH + NH₃(g)", "notation": "A star marks an atom that is bound to the rest of the solid, a dot a dangling bond, and (g) one molecule or atom in the gas.", "surface": "β-Si₃N₄(0001) with 6.0 OH and 6.0 NH per nm². On the reacting Si atom, F took the place of OH. The surface had already been through (*N)₂(*NH)SiF + HF(g) → (*N)₂SiF₂···*NH₂. Each earlier step gave the lowest such product that a search found, whatever its barrier. The reacting atom also has a dative bond to *NH₂, which the step's equation leaves out.", "molecules": ["HF, hydrogen fluoride", "NH₃, ammonia"], "series": [{"series": "A molecule breaks one of a surface atom's bonds (the etchant: HF; the surface: β-Si₃N₄(0001) with 6.0 OH and 6.0 NH per nm²; the site: 1; the bond: to *N (a back bond); the atom's end groups: F₂; the atom's bonds to the solid: 2; the earlier steps: 1 × HF)", "what_changes": "the proton's relay", "here": "NH₃"}, {"series": "A molecule breaks one of a surface atom's bonds (the etchant: HF; the proton's relay: NH₃; the atom's end groups: F₂; the atom's bonds to the solid: 2; the earlier steps: 1 × HF; the kind of bond: one to the solid)", "what_changes": "the surface and its site, and where an atom has unlike bonds the one that breaks", "here": "β-Si₃N₄(0001) with 6.0 OH and 6.0 NH per nm²; site 1; (*N)₂SiF₂; bond to *N (a back bond)"}, {"series": "A molecule breaks one of a surface atom's bonds (the etchant: HF; the proton's relay: NH₃; the surface: β-Si₃N₄(0001) with 6.0 OH and 6.0 NH per nm²; the site: 1; the atom's end groups at first: F; the kind of bond: one to the solid; the earlier steps' gas: HF)", "what_changes": "the number of earlier steps on that atom, and where an atom has unlike bonds the one that breaks", "here": "1, (*N)₂SiF₂, bond to *N (a back bond)"}], "method": {"slab": "The slab was cut from the bulk crystal, with five atomic planes. Its lowest layers are held at the bulk's places, and their cut bonds are capped with H. Its top was annealed with the learned potential PET-MAD-S 1.6, and r²SCAN+rVV10 then chose among several forms. For this record DFT relaxed all but the 60 held atoms of the slab's 151 (Si₄₅N₆₀H₃₆O₈F₂), in a periodic cell of 13.16 by 13.16 Å at 120° (1.50 nm²) that is 25 Å high. The cell's sides and the held atoms' places were set beforehand, with our DFT code, another plane-wave PAW code.", "dft": "Plane-wave PAW DFT in VASP 6.6.1, with a cutoff of 500 eV, the Γ point alone, Gaussian smearing of 0.01 eV and a dipole correction. Each gas is one molecule in a box, at the same cutoff. The PAW datasets are VASP's F_GW_new, H_GW, N_GW_new, O_GW_new and Si, whose projectors are applied in real space on slabs. Structures were converged on r²SCAN+rVV10's own forces, to 0.03 eV/Å unless a doubt says otherwise, by our optimiser, in which a learned potential only chooses the next point. Each energy is then a single point from a fresh start, with its total moment held at a whole number. Where a closed shell on a slab had orbitals that polarise easily, or a narrow gap, a start with opposed moments was tried too, and a triplet if that won, if the gap was narrow or, in r²SCAN+rVV10, if one atom had filled and empty levels close together. A molecule with a small gap was tried at other total moments. Other methods began from r²SCAN+rVV10's moments, and on a slab kept an open shell's total. The lowest state is given, and that search can miss a lower one. The values in HSE06-D3(BJ), rev-vdW-DF2 and RPBE are such single points on r²SCAN+rVV10's structures, and not those methods' own minima or saddles. RPBE has no dispersion term, so can put a state that dispersion binds, as it does a large adsorbed molecule, far too high. Short launches in RPBE start each run, seed its spins, and print the charges of r²SCAN+rVV10's orbitals, which they then hold still. Their energies and forces, of which VASP can warn, aren't used. HSE06's exact exchange is on VASP's coarser grid (PRECFOCK = Fast), which by an estimate puts about 1% of such cases off by 0.02 to 0.05 eV, or over 10% of a small value.", "search": "Paths were searched with the potential PET-MAD (PET-MAD-S 1.6, learned from r²SCAN without spin), with D3(BJ) added. From 2 choices of reacting atoms it relaxed 185 poses with the bonds half made, tried to climb from 19 of them to saddles, and drove the bonds from 16 other starts, and found 8 paths, repeats included. 4 of the lowest paths were then tried in DFT. The record gives one that runs downhill from the gas if there is one, and otherwise the lowest, preferring those without side reactions. Each saddle has a negative curvature in DFT, and was followed down on both sides. A lower path, or another reaction altogether, may exist. Any barrier between the gas and the path's start wasn't searched for in DFT. Beside those counts, a second search from 30 new starts, with another learned potential, offered DFT one further path. The path that is given came from it. The lowest product was also sought by a second search, from new starts. Adsorbed forms were then sought again, by 350 relaxations on PET-MAD, this time also keeping those in which a proton passes to a base. Some began on the nearby NH₂ groups, which was only tried for hydrogen halides. DFT relaxed 4 of the new forms, which gave the adsorbed complex.", "zero_point_terms": "They are harmonic, from the vibrations of 16 atoms at and around the reacting bonds, with all the others held. DFT's are from central differences of 0.03 Å, which soften the turning of an X–H, so that a free H₂'s or HF's reads up to about 200i cm⁻¹. "}, "known_errors": ["Where 17 saddles from the same search were set against experiments, mostly for small molecules on silicon and metals, r²SCAN+rVV10's energy from the gas was off by 0.38 eV on average (70% of their mean size), and too low in 16. Against seven measured activation energies of eliminations from silanes, halodisilanes and germanes in the gas, r²SCAN+rVV10 with zero-point terms was off by 0.18 eV on average (8%), and missed our mark on the changes between like reactions (0.28 eV off, or about 100% of their mean size). On those molecules ωB97M-V (7%) and CCSD(T) (5%) met our marks. The highest step of one atom's removal didn't predict the measured activation energies of eight whole etches of Si and SiO₂, and missed our mark. Three of those, all by halogens or their atoms, had a stage for which no path to a stable product was found, and the other five were off by 0.8 eV on average (about 80%). These checks, and any counts of repeated searches, are from calculations in our DFT code, another code. The quickest 26 of 28 steps that were searched afresh in both codes had the same sort of outcome, though in one a search found only a part of the path. Their r²SCAN+rVV10 barriers and other energies differed by a mean 0.018 eV (under 2%), and by at most 0.05 eV but for two reaction energies (0.13 and 0.28 eV), whose searches probably found different products. The other 2 weren't compared.", "In a random 44 steps with a whole barrier, a harder search from another seed moved that by a mean 0.04 eV (3%), and lowered no highest saddle by over 0.05 eV, but in two it found only a barrier 0.3 or 0.5 eV (5 or 48%) higher. Of eight with a partial or stray path, it lowered one by 1.05 eV (75% of those barriers' mean). Of 11 with no barrier, it gave a saddle in one. ", "Energies are electronic ones, extrapolated to no smearing, with no zero-point, thermal or entropy terms and no spin–orbit coupling. They hold for this slab and coverage, and the slab's size wasn't varied for this case.", "A lower adsorbed form may still lie nearby. ", "A surface that earlier steps prepared may not be in its lowest form. "], "doubts": ["Some of these results are doubtful; see the notes after them."], "reacting_bonds": {"mechanism_searched": "The reacting Si atom gains F, and the N atom from which it parts gains H. The proton goes by way of NH₃, which takes it and gives up one of its own.", "site_and_mechanism": "by a relay", "bonds_to_form": ["Si85–F152", "N154–H153", "N94–H155"], "bonds_to_break": ["F152–H153", "N154–H155", "Si85–N94"]}, "outcome": "Three saddles were found on the path.", "values": [{"quantity": "barrier, for a later part of the step", "definition": "The energy of saddle 3 less that of the adsorbed complex. It's the path's largest rise from a minimum to a later saddle. The path itself starts 0.25 eV above the latter, and no barrier between those two was calculated.", "eV": {"r²SCAN+rVV10": 1.76, "HSE06-D3(BJ)": 1.81, "rev-vdW-DF2": 1.78, "RPBE": 2.01}, "agreement": "The slab's 3 methods with dispersion span 0.05 eV, or 3% of r²SCAN+rVV10's value.", "zero_point_term_to_add_eV": {"r²SCAN+rVV10": -0.02}}, {"quantity": "saddle's energy from the gas, for a later part of the step", "definition": "The energy of saddle 3 less that of the reactants apart. It's negative where the saddle lies below the gas's level.", "eV": {"r²SCAN+rVV10": -0.15, "HSE06-D3(BJ)": 0.07, "rev-vdW-DF2": -0.05, "RPBE": 0.94}, "agreement": "The slab's 3 methods with dispersion disagree on the sign, and span 0.22 eV, or 147% of r²SCAN+rVV10's value. RPBE, without dispersion, has the opposite sign to r²SCAN+rVV10.", "zero_point_term_to_add_eV": {"r²SCAN+rVV10": 0.19}}, {"quantity": "reverse barrier, for a part of the step", "definition": "The energy of saddle 3 less that of the path's end. It's the largest such rise on the way back from the path's end.", "eV": {"r²SCAN+rVV10": 1.39, "HSE06-D3(BJ)": 1.37, "rev-vdW-DF2": 1.25, "RPBE": 1.18}, "agreement": "The slab's 3 methods with dispersion span 0.14 eV, or 10% of r²SCAN+rVV10's value.", "zero_point_term_to_add_eV": {"r²SCAN+rVV10": -0.02}}, {"quantity": "adsorption energy", "definition": "The energy of the adsorbed complex less that of the reactants apart. It's negative where the gas binds, and includes a proton's move to a base. Only places near the reacting sites were searched.", "eV": {"r²SCAN+rVV10": -1.91, "HSE06-D3(BJ)": -1.75, "rev-vdW-DF2": -1.83, "RPBE": -1.07}, "agreement": "The slab's 3 methods with dispersion agree on the sign, and span 0.16 eV, or 8% of r²SCAN+rVV10's value. RPBE, without dispersion, has the same sign as r²SCAN+rVV10.", "zero_point_term_to_add_eV": {"r²SCAN+rVV10": 0.21}}, {"quantity": "reaction energy", "definition": "The energy of the products apart less that of the reactants apart. It's negative where the step releases energy. The surface after was relaxed from this path's end, and may not be in its lowest form.", "eV": {"r²SCAN+rVV10": -0.9, "HSE06-D3(BJ)": -0.68, "rev-vdW-DF2": -0.68, "RPBE": 0.11}, "agreement": "The slab's 3 methods with dispersion agree on the sign, and span 0.22 eV, or 24% of r²SCAN+rVV10's value. RPBE, without dispersion, has the opposite sign to r²SCAN+rVV10.", "zero_point_term_to_add_eV": {"r²SCAN+rVV10": 0.13}}, {"quantity": "reaction energy to the lowest product found", "definition": "The same equation's energy, to the lowest product of a separate search over sites and conformers, which a learned potential proposed and DFT relaxed. No path to that product was calculated. This case's series take this value. Its route or site: by a relay. In it N79 is bonded to H155, Si43 and Si67; Si85 is bonded to F150, F152, F149 and N94; F152 is bonded to Si85; H155 is bonded to N79. The lowest product also has Si85–N99 parted, which its energy includes.", "eV": {"r²SCAN+rVV10": -1.81, "HSE06-D3(BJ)": -1.58, "rev-vdW-DF2": -1.61, "RPBE": -1.78}, "agreement": "The slab's 3 methods with dispersion agree on the sign, and span 0.23 eV, or 13% of r²SCAN+rVV10's value. RPBE, without dispersion, has the same sign as r²SCAN+rVV10."}, {"quantity": "reaction energy before anything leaves", "definition": "The energy of the path's end less that of the reactants apart.", "eV": {"r²SCAN+rVV10": -1.54, "HSE06-D3(BJ)": -1.3, "rev-vdW-DF2": -1.3, "RPBE": -0.24}, "agreement": "The slab's 3 methods with dispersion agree on the sign, and span 0.24 eV, or 16% of r²SCAN+rVV10's value. RPBE, without dispersion, has the same sign as r²SCAN+rVV10.", "zero_point_term_to_add_eV": {"r²SCAN+rVV10": 0.2}}, {"quantity": "desorption energy of what leaves", "definition": "The energy of the products apart less that of the path's end. It includes the surface's relaxation afterwards, and no barrier to it was searched for. In r²SCAN+rVV10 its surface after the step lies 0.91 eV above the lowest product found, so a better way to the gas may need up to that much less.", "eV": {"r²SCAN+rVV10": 0.63, "HSE06-D3(BJ)": 0.62, "rev-vdW-DF2": 0.63, "RPBE": 0.35}, "agreement": "The slab's 3 methods with dispersion agree on the sign, and span 0.01 eV, or 2% of r²SCAN+rVV10's value. RPBE, without dispersion, has the same sign as r²SCAN+rVV10.", "zero_point_term_to_add_eV": {"r²SCAN+rVV10": -0.07}}], "rate_constants": {"about": "log₁₀ of rates in s⁻¹ over one saddle at one site, by harmonic transition-state theory. Each takes its method's energies, and r²SCAN+rVV10's quantum vibrations of the atoms that the zero-point terms cover, with those under 50 cm⁻¹ raised to that. The spread is that of the methods with dispersion. It isn't the whole error, since tunnelling, other paths, anharmonic motion and the other atoms' entropy are left out. None is given where a barrier is too low for the theory, or from a molecule that the method binds by under 3kT. They haven't been checked against measurements, and aren't rates of growth or etching.", "tables": [{"of": "From the adsorbed complex over saddle 3. That saddle is only a later part's, and an earlier one may lie higher. ", "rates": [{"celsius": 25, "log10_per_second": {"r²SCAN+rVV10": -16.9, "HSE06-D3(BJ)": -17.8, "rev-vdW-DF2": -17.2, "RPBE": -21.1}, "spread_in_decades": 0.9}, {"celsius": 250, "log10_per_second": {"r²SCAN+rVV10": -4.0, "HSE06-D3(BJ)": -4.5, "rev-vdW-DF2": -4.2, "RPBE": -6.5}, "spread_in_decades": 0.5}, {"celsius": 600, "log10_per_second": {"r²SCAN+rVV10": 2.9, "HSE06-D3(BJ)": 2.6, "rev-vdW-DF2": 2.8, "RPBE": 1.4}, "spread_in_decades": 0.3}]}, {"of": "Backwards from the path's end over saddle 3. The molecule can desorb instead, so this doesn't rank gases by how readily they react. That saddle is only a later part's, and an earlier one may lie higher.", "rates": [{"celsius": 25, "log10_per_second": {"r²SCAN+rVV10": -11.0, "HSE06-D3(BJ)": -10.6, "rev-vdW-DF2": -8.5, "RPBE": -7.3}, "spread_in_decades": 2.5}, {"celsius": 250, "log10_per_second": {"r²SCAN+rVV10": -0.9, "HSE06-D3(BJ)": -0.7, "rev-vdW-DF2": 0.5, "RPBE": 1.2}, "spread_in_decades": 1.4}, {"celsius": 600, "log10_per_second": {"r²SCAN+rVV10": 4.4, "HSE06-D3(BJ)": 4.6, "rev-vdW-DF2": 5.3, "RPBE": 5.7}, "spread_in_decades": 0.9}]}]}, "notes": ["In the adsorbed complex a proton is already shared or has passed to a base, and no other bond has changed. That is the lowest state found before the highest saddle.", "Where two minima follow each other on the path, the saddle between them wasn't located. They can differ in conformation or in bonding."], "states": {"about": "All of these are r²SCAN+rVV10's, unless a key names another method. An atom's number is its place in the cell, and a bonded neighbour is any atom within about 1.3 times the sum of the covalent radii, which at a saddle can be a mere contact. Energies count from the surface before the step, with any arriving gas far away. An imaginary wavenumber is from DFT's curvature along a direction that the optimiser's model gave, so its size is roughly a lower limit. Stiff vibrations are the harmonic ones above 1300 cm⁻¹, of the atoms around the reacting bonds alone. A slab's gap and edges are those of the whole thin slab at its k-points, surface states and underside included, so they aren't the material's own. Where a molecule has no bound empty level, its LUMO is a state of its box. The dipole is the whole cell's, and is positive where its positive end is on top. Bader's charges are from VASP's smooth valence density, in basins that critic2 found, and in tests lay up to 0.23 e from those of our DFT code (about 6% of Si's, and 10% of H's). ", "in_order": [{"state": "the surface before the step", "is": "a minimum", "lengths_Å": {"Si85–N94": 1.74}, "stiff_vibrations_per_cm": [1612, 3236, 3257], "bonded_neighbours_Å": {"Si85": "F150 1.66, F149 1.67, N94 1.74, N79 1.82, N99 1.92", "N94": "Si91 1.72, Si88 1.73, Si85 1.74"}, "bader_charges_e": {"Si85": 3.18, "N94": -2.3}, "gap_eV": {"r²SCAN+rVV10": 4.62, "HSE06-D3(BJ)": 5.03}, "band_edges_from_the_vacuum_eV": {"r²SCAN+rVV10": {"highest_filled": -6.4, "lowest_empty": -1.77}, "HSE06-D3(BJ)": {"highest_filled": -7.04, "lowest_empty": -2.01}}, "dipole_e_Å": -1.04}, {"state": "the first arriving gas", "is": "a molecule of HF", "lengths_Å": {"F152–H153": 0.92}, "stiff_vibrations_per_cm": [4055], "bonded_neighbours_Å": {"F152": "H153 0.92", "H153": "F152 0.92"}, "bader_charges_e": {"F152": -0.77, "H153": 0.77}, "homo_lumo_gap_eV": {"r²SCAN+rVV10": 9.72, "HSE06-D3(BJ)": 10.73}}, {"state": "the second arriving gas", "is": "a molecule of NH₃", "lengths_Å": {"N154–H155": 1.01}, "stiff_vibrations_per_cm": [1663, 1665, 3449, 3570, 3574], "bonded_neighbours_Å": {"N154": "H156 1.01, H155 1.01, H157 1.01", "H155": "N154 1.01"}, "bader_charges_e": {"N154": -1.23, "H155": 0.41}, "homo_lumo_gap_eV": {"r²SCAN+rVV10": 6.21, "HSE06-D3(BJ)": 6.75}}, {"state": "the adsorbed complex", "is": "a minimum off the path, the lowest that was found before the step's heavy atoms react, which may lie at another site", "energy_eV": -1.91, "lengths_Å": {"N154–H153": 1.11, "F152–H153": 1.39, "N154–H155": 1.01, "F152–H141": 1.47, "F152–H129": 1.78}, "bonded_neighbours_Å": {"H129": "N105 1.03", "H141": "O138 1.01", "F152": "none", "H153": "N154 1.11", "N154": "H155 1.01, H156 1.02, H157 1.03, H153 1.11", "H155": "N154 1.01"}, "bader_charges_e": {"H129": 0.51, "H141": 0.7, "F152": -0.8, "H153": 0.62, "N154": -1.35, "H155": 0.49, "sum over the atoms from the gas": 0.05}, "gap_eV": {"r²SCAN+rVV10": 4.63, "HSE06-D3(BJ)": 5.0}, "dipole_e_Å": -0.42}, {"state": "the path's start", "is": "a minimum", "energy_eV": -1.66, "lengths_Å": {"Si85–F152": 4.89, "N154–H153": 1.15, "N94–H155": 2.82, "F152–H153": 1.32, "N154–H155": 1.02, "Si85–N94": 1.73}}, {"state": "saddle 1", "is": "a saddle", "energy_eV": -0.22, "lengths_Å": {"Si85–F152": 3.48, "N154–H153": 1.01, "N94–H155": 1.21, "F152–H153": 2.14, "N154–H155": 1.45, "Si85–N94": 1.82}, "angles_deg": {"H153–F152–Si85": 81, "N94–Si85–F152": 48, "F152–H153–N154": 113, "H155–N154–H153": 106, "N154–H155–N94": 176, "Si85–N94–H155": 98}, "imaginary_wavenumber_per_cm": 403, "bonded_neighbours_Å": {"Si85": "F149 1.65, F150 1.68, N79 1.78, N94 1.82, N99 1.93", "N94": "H155 1.21, Si91 1.80, Si85 1.82, Si88 1.88", "F152": "Si88 1.80", "H153": "N154 1.01", "N154": "H157 1.01, H153 1.01, H156 1.01", "H155": "N94 1.21"}, "bader_charges_e": {"Si85": 3.17, "N94": -2.14, "F152": -0.87, "H153": 0.48, "N154": -1.26, "H155": 0.52}, "gap_eV": {"r²SCAN+rVV10": 4.63, "HSE06-D3(BJ)": 5.0}, "dipole_e_Å": -0.34, "other_bonds_since_the_reactants": "Si88–F152 formed"}, {"state": "intermediate 1", "is": "a minimum", "energy_eV": -0.23, "lengths_Å": {"Si85–F152": 3.49, "N154–H153": 1.01, "N94–H155": 1.12, "F152–H153": 2.26, "N154–H155": 1.64, "Si85–N94": 1.84}, "other_bonds_since_the_reactants": "Si88–F152 formed"}, {"state": "intermediate 2", "is": "a minimum", "energy_eV": -0.3, "lengths_Å": {"Si85–F152": 3.65, "N154–H153": 1.02, "N94–H155": 1.03, "F152–H153": 3.54, "N154–H155": 4.59, "Si85–N94": 2.11}, "other_bonds_since_the_reactants": "Si88–F152 formed"}, {"state": "saddle 2", "is": "a saddle", "energy_eV": -0.22, "lengths_Å": {"Si85–F152": 4.15, "N154–H153": 1.02, "N94–H155": 1.02, "F152–H153": 3.63, "N154–H155": 4.73, "Si85–N94": 2.98}, "angles_deg": {"H153–F152–Si85": 168, "N94–Si85–F152": 37, "F152–H153–N154": 46, "H155–N154–H153": 134, "N154–H155–N94": 96, "Si85–N94–H155": 73}, "bonded_neighbours_Å": {"Si85": "F149 1.58, F150 1.59, N79 1.68, N99 1.81", "N94": "H155 1.02, Si91 1.70, Si88 1.76", "F152": "Si88 1.75", "H153": "N154 1.02", "N154": "H157 1.01, H156 1.02, H153 1.02", "H155": "N94 1.02"}, "bader_charges_e": {"Si85": 3.18, "N94": -1.98, "F152": -0.88, "H153": 0.45, "N154": -1.28, "H155": 0.46}, "gap_eV": {"r²SCAN+rVV10": 4.61, "HSE06-D3(BJ)": 4.98}, "dipole_e_Å": -0.62, "other_bonds_since_the_reactants": "Si88–F152 formed"}, {"state": "intermediate 3", "is": "a minimum", "energy_eV": -0.39, "lengths_Å": {"Si85–F152": 4.25, "N154–H153": 1.02, "N94–H155": 1.02, "F152–H153": 3.62, "N154–H155": 4.71, "Si85–N94": 3.26}, "other_bonds_since_the_reactants": "Si85–N103 and Si88–F152 formed"}, {"state": "intermediate 4", "is": "a minimum", "energy_eV": -0.87, "lengths_Å": {"Si85–F152": 3.52, "N154–H153": 1.02, "N94–H155": 1.02, "F152–H153": 3.49, "N154–H155": 3.26, "Si85–N94": 3.31}, "other_bonds_since_the_reactants": "Si85–N103 formed"}, {"state": "saddle 3", "is": "a saddle", "energy_eV": -0.15, "lengths_Å": {"Si85–F152": 2.72, "N154–H153": 1.02, "N94–H155": 1.02, "F152–H153": 3.35, "N154–H155": 3.14, "Si85–N94": 3.38}, "angles_deg": {"H153–F152–Si85": 150, "N94–Si85–F152": 67, "F152–H153–N154": 56, "H155–N154–H153": 153, "N154–H155–N94": 122, "Si85–N94–H155": 67}, "bonded_neighbours_Å": {"Si85": "F150 1.60, F149 1.60, N79 1.75, N99 1.89, N103 1.97", "N94": "H155 1.02, Si91 1.72, Si88 1.76", "F152": "none", "H153": "N154 1.02", "N154": "H157 1.01, H153 1.02, H156 1.03", "H155": "N94 1.02"}, "bader_charges_e": {"Si85": 3.19, "N94": -1.97, "F152": -0.81, "H153": 0.44, "N154": -1.3, "H155": 0.46}, "gap_eV": {"r²SCAN+rVV10": 4.63, "HSE06-D3(BJ)": 5.02}, "dipole_e_Å": -0.79, "other_bonds_since_the_reactants": "Si85–N103 formed"}, {"state": "the path's end", "is": "a minimum", "energy_eV": -1.54, "lengths_Å": {"Si85–F152": 1.68, "N154–H153": 1.02, "N94–H155": 1.01, "F152–H153": 3.85, "N154–H155": 3.06, "Si85–N94": 3.44}, "bonded_neighbours_Å": {"Si85": "F150 1.65, F152 1.68, F149 1.70, N79 1.85, N99 1.89, N103 2.00", "N94": "H155 1.01, Si91 1.71, Si88 1.73", "F152": "Si85 1.68", "H153": "N154 1.02", "N154": "H157 1.01, H153 1.02, H156 1.02", "H155": "N94 1.01"}, "bader_charges_e": {"Si85": 3.23, "N94": -1.99, "F152": -0.86, "H153": 0.45, "N154": -1.28, "H155": 0.47}, "gap_eV": {"r²SCAN+rVV10": 4.64, "HSE06-D3(BJ)": 5.0}, "dipole_e_Å": -0.53, "other_bonds_since_the_reactants": "Si85–N103 formed"}, {"state": "the surface after the step", "is": "a minimum", "lengths_Å": {"Si85–F152": 1.68, "N94–H155": 1.01, "Si85–N94": 3.48}, "stiff_vibrations_per_cm": [1581, 3258, 3453, 3499], "bonded_neighbours_Å": {"Si85": "F150 1.65, F152 1.68, F149 1.70, N79 1.85, N99 1.90, N103 1.99", "N94": "H155 1.01, Si91 1.71, Si88 1.72", "F152": "Si85 1.68", "H155": "N94 1.01"}, "bader_charges_e": {"Si85": 3.24, "N94": -2.01, "F152": -0.86, "H155": 0.48}, "gap_eV": {"r²SCAN+rVV10": 4.63, "HSE06-D3(BJ)": 5.0}, "band_edges_from_the_vacuum_eV": {"r²SCAN+rVV10": {"highest_filled": -6.21, "lowest_empty": -1.58}, "HSE06-D3(BJ)": {"highest_filled": -6.85, "lowest_empty": -1.85}}, "dipole_e_Å": -0.88, "other_bonds_since_the_reactants": "Si85–N103 formed"}, {"state": "the leaving gas", "is": "a molecule of NH₃", "lengths_Å": {"N154–H153": 1.01}, "stiff_vibrations_per_cm": [1664, 1666, 3451, 3572, 3575], "bonded_neighbours_Å": {"H153": "N154 1.01", "N154": "H153 1.01, H156 1.01, H157 1.01"}, "bader_charges_e": {"H153": 0.41, "N154": -1.23}, "homo_lumo_gap_eV": {"r²SCAN+rVV10": 6.21, "HSE06-D3(BJ)": 6.76}}]}, "structures": {"about": "Positions in Å of the reacting groups and the atoms that hold them, with the vacuum along +z. The minima and saddles are r²SCAN+rVV10's. The slab is periodic in its plane, so two bonded atoms may be printed a cell apart.", "the path's start": "N79 1.91 1.37 11.62; Si85 1.67 2.12 13.25; Si88 3.92 4.05 12.98; Si91 1.18 5.11 13.00; N94 2.22 3.76 13.16; N99 -0.20 2.41 12.95; N103 2.14 -1.09 12.94; F149 2.93 1.24 13.91; F150 1.05 1.95 14.82; F152 5.78 3.20 15.67; H153 4.55 2.94 16.06; N154 3.42 2.85 16.29; H155 2.98 3.67 15.88; H156 3.00 2.04 15.83; H157 3.23 2.82 17.28", "saddle 1": "N79 1.91 1.39 11.63; Si85 1.66 2.04 13.27; Si88 4.05 4.04 13.30; Si91 1.15 5.15 13.00; N94 2.21 3.77 13.45; N99 -0.20 2.46 12.93; N103 2.14 -1.08 12.94; F149 2.95 1.23 13.91; F150 0.94 1.64 14.73; F152 4.35 3.44 14.97; H153 2.85 3.68 16.48; N154 1.93 3.88 16.09; H155 2.09 3.86 14.65; H156 1.31 3.11 16.31; H157 1.55 4.73 16.47", "saddle 2": "N79 1.86 1.22 11.53; Si85 1.10 1.18 13.03; Si88 3.92 4.04 13.36; Si91 1.16 5.28 13.04; N94 2.17 3.94 13.33; N99 -0.22 2.41 13.01; N103 2.23 -1.03 12.95; F149 1.90 1.37 14.38; F150 0.00 0.06 13.33; F152 4.01 3.40 14.99; H153 6.82 5.43 16.04; N154 5.84 5.38 16.30; H155 1.96 3.60 14.27; H156 5.62 4.42 16.52; H157 5.73 5.93 17.15", "saddle 3": "N79 1.94 1.25 11.54; Si85 1.01 0.79 12.95; Si88 3.93 4.02 13.03; Si91 1.16 5.28 13.08; N94 2.20 3.93 13.31; N99 -0.05 2.35 12.85; N103 2.06 -0.88 12.95; F149 0.82 0.80 14.54; F150 -0.21 -0.07 12.37; F152 3.30 0.90 14.40; H153 5.35 2.61 16.43; N154 4.40 2.90 16.20; H155 2.05 3.45 14.20; H156 3.95 2.09 15.75; H157 3.93 3.07 17.08", "the path's end": "N79 1.97 1.27 11.54; Si85 1.01 0.78 13.05; Si88 3.93 4.06 13.03; Si91 1.15 5.31 13.08; N94 2.22 3.99 13.30; N99 -0.04 2.35 12.90; N103 2.05 -0.92 12.95; F149 0.17 0.28 14.44; F150 -0.08 0.01 12.08; F152 2.15 1.40 14.13; H153 4.97 2.53 16.48; N154 4.09 3.00 16.32; H155 2.02 3.41 14.11; H156 3.43 2.29 16.00; H157 3.76 3.32 17.22"}, "notes_on_the_results": {"doubts": ["The crystal's own narrow channels run straight through the slab, to its held back. Its lowest empty level lies at its back.", "At the path's start F152–H153 parted already. No saddle was located for that, and one may lie higher.", "Another proposed path, which might be lower, came to nothing in DFT. It reacted in another way first."]}, "run_times": ["r²SCAN+rVV10 relaxation in VASP, with the learned potential PET-MAD choosing the steps (149 atoms): 669 s on 16 vCPUs (AMD EPYC).", "r²SCAN+rVV10 single point in VASP, after a rough start in RPBE, 32 runs (149 to 157 atoms): 264 to 894 s each on 32 vCPUs (AMD EPYC, Intel Xeon).", "search for the lowest product with the learned potential PET-MAD and D3(BJ), 5 runs (151 to 157 atoms): 343 to 839 s each on 16 vCPUs (AMD EPYC, Intel Xeon).", "r²SCAN+rVV10 relaxation in VASP, with the learned potential PET-MAD choosing the steps, 23 runs (149 to 157 atoms): 316 to 1,655 s each on 32 vCPUs (AMD EPYC, Intel Xeon).", "r²SCAN+rVV10 relaxation of a molecule in VASP, with the learned potential PET-MAD choosing the steps, 4 runs (2 to 4 atoms): 81 to 143 s each on 8 vCPUs (AMD EPYC, Intel Xeon).", "r²SCAN+rVV10 single point of a molecule in VASP, after a rough start in RPBE, 4 runs (2 to 4 atoms): 94 to 103 s each on 8 vCPUs (AMD EPYC, Intel Xeon).", "relaxations with the learned potential PET-MAD and D3(BJ) (151 atoms): 743 s on 8 vCPUs (AMD EPYC).", "search for the step's paths with the learned potential PET-MAD and D3(BJ) (157 atoms): 10,095 s on 16 vCPUs (AMD EPYC).", "starts for a second search with the learned potential PET-MAD and D3(BJ) (157 atoms): 854 s on 8 vCPUs (AMD EPYC).", "searches for saddles and their ends with a learned potential, and not DFT (157 atoms): 278 s on one shared H100.", "single points on a second search's paths with the learned potential PET-MAD and D3(BJ) (157 atoms): 254 s on 4 vCPUs (AMD EPYC).", "r²SCAN+rVV10 search for saddles and their ends in VASP, with the learned potential PET-MAD choosing the steps (157 atoms): 26,739 s on 32 vCPUs (AMD EPYC).", "first guesses at the step's saddles with the learned potential PET-MAD and D3(BJ) (153 atoms): 477 s on 16 vCPUs (AMD EPYC).", "relaxations with a learned potential, and not DFT (153 atoms): 36 s on one shared H100.", "rev-vdW-DF2 single point in VASP, after a rough start in RPBE, 9 runs (151 to 157 atoms): 203 to 400 s each on 16 vCPUs (AMD EPYC, Intel Xeon).", "RPBE single point in VASP, after a rough start in RPBE, 9 runs (151 to 157 atoms): 148 to 700 s each on 16 vCPUs (AMD EPYC).", "HSE06-D3(BJ) single point in VASP, after a rough start in RPBE, 9 runs (151 to 157 atoms): 510 to 704 s each on 32 vCPUs (AMD EPYC, Intel Xeon).", "rev-vdW-DF2 single point of a molecule in VASP, after a rough start in RPBE, 3 runs (2 to 4 atoms): 33 to 38 s each on 8 vCPUs (AMD EPYC, Intel Xeon).", "RPBE single point of a molecule in VASP, after a rough start in RPBE, 3 runs (2 to 4 atoms): 19 to 21 s each on 8 vCPUs (AMD EPYC, Intel Xeon).", "HSE06-D3(BJ) single point of a molecule in VASP, after a rough start in RPBE, 3 runs (2 to 4 atoms): 26 to 30 s each on 8 vCPUs (AMD EPYC, Intel Xeon).", "r²SCAN+rVV10 force constants by finite differences in VASP, 8 runs (151 to 157 atoms): 7,366 to 19,358 s each on 32 vCPUs (AMD EPYC, Intel Xeon).", "r²SCAN+rVV10 force constants by finite differences in VASP, 3 runs (2 to 4 atoms): 263 to 503 s each on 8 vCPUs (AMD EPYC, Intel Xeon).", "search for adsorbed complexes with the learned potential PET-MAD and D3(BJ), 3 runs (157 atoms): 1,262 to 1,980 s each on 16 vCPUs (AMD EPYC, Intel Xeon)."]}